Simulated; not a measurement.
{"formula": "ThTl", "space_group": "Pbcm", "property": "orbital make-up of the electronic states", "method": {"name": "r²SCAN, with Löwdin's projections of the states", "program": "our DFT code", "known_error": "In our tests on 61 crystals, our DFT code and VASP agreed within 0.05 eV on a centre and 1 point on a share nine times in ten, but another choice of orbitals often changes a share by 10 to 60% of itself, and typically moves a centre by 0.1 eV, or by 0.3 for an early metal's d and 0.7 for a metal's p."}, "notes": ["Our DFT code projects the states on free atoms' orbitals, made orthogonal by Löwdin's method, and our own script averages over energy, so counts and shares are approximate.", "A shell's centre is the mean energy of the middle 80% of its filled states, over all its element's atoms, and its marks are the means around their 10% and 90% points. Its count includes its share of the bonds, so a formally empty shell has one too.", "Energies are from the Fermi level, and states are counted down to −12 eV, or −17 for Th 6d, Tl 6s and Tl 6p. A shell may have gaps between its marks, so its centre is a mean and needn't be a level. Weight in a distant band can pull a mark far out, and the centre too.", "Densities of states are of both spins, and are converged to about 5%, except beside narrow peaks and in dips. Those at the Fermi level are averaged over about 0.1 eV, so beside a steep edge they take in its tail.", "The rest of the states lies in shells that aren't named, such as most elements' outer s, or in no orbital, as between the atoms. Most metals' empty p shells aren't projected on, so their neighbours' counts and shares take in part of that weight.", "The d shell of Th is wide enough to take in part of the neighbours' states, so its weight in the filled states and at the Fermi level can be too high.", "The f shell of Th is empty in the free atom, so its count is mixed in from other states, and its weight in the filled states and at the Fermi level depends much on the projection.", "These states are calculated without spin–orbit coupling, which would split Th 5f, Th 6d and Tl 6p."], "caution": "The crystal's structure or ground state is in some doubt; see the notes after the results.", "values": {"filled_shells": {"Th 6d": {"electrons_per_atom": 2.8, "centre_eV": -1.63, "lower_mark_eV": -6.1, "upper_mark_eV": -0.3}, "Th 5f": {"electrons_per_atom": 0.4, "centre_eV": -1.05, "lower_mark_eV": -4.7, "upper_mark_eV": -0.1}, "Tl 6s": {"electrons_per_atom": 1.3, "centre_eV": -6.63, "lower_mark_eV": -8.3, "upper_mark_eV": -4.5}, "Tl 6p": {"electrons_per_atom": 2.0, "centre_eV": -1.68, "lower_mark_eV": -5.1, "upper_mark_eV": -0.4}}, "states_at_the_fermi_level_per_eV_per_atom": 0.83, "mean_states_per_eV_per_atom_in_ranges_from_the_fermi_level": {"−1.5 to 0 eV": 1.05, "−0.3 to 0 eV": 0.91, "0 to 0.3 eV": 0.79, "0 to 1.5 eV": 1.09}, "shares_at_the_fermi_level_percent": {"Th 6d": 55, "Tl 6p": 23, "Th 5f": 16, "Tl 6s": 1, "the rest": 5}, "states_at_the_fermi_level_per_eV_per_atom_of_its_element": {"Th 6d": 0.92, "Th 5f": 0.27, "Tl 6s": 0.015, "Tl 6p": 0.38}}, "structure": {"cell": {"a": 10.896, "b": 10.002, "c": 6.582}, "sites": [["Th", "4c", 0.1093, 0.25, 0], ["Th", "4d", 0.1879, 0.6288, 0.25], ["Th", "4d", 0.3868, 0.0345, 0.25], ["Tl", "4c", 0.5759, 0.25, 0], ["Tl", "4d", 0.0958, 0.9468, 0.25], ["Tl", "4d", 0.3522, 0.3701, 0.25]], "relaxed_in": "r²SCAN", "starting_structure": "a measured one from the Crystallography Open Database"}, "ground_state": {"method": "r²SCAN", "program": "our DFT code", "energy_above_hull_meV_per_atom": 0, "magnetic_order": "none"}, "notes_on_the_results": {"notes": ["Within 1.5 eV of the Fermi level the density of states, per eV and atom and averaged over about 0.1 eV, is highest (2.50) at the upper end of that range. Within 1.5 eV of the Fermi level it is lowest (0.57) at +0.35 eV.", "The remaining notes are on the crystal's structure and ground state.", "Learned potentials relaxed some other structures of this formula and put them higher, and DFT didn't calculate them, so one may still be lower."]}, "run_times": {"this_property": ["Our DFT code, r²SCAN single point with density of states (24 atoms, 96 k-points, 420-point k-mesh for the density of states): 4.1 min on 16 vCPUs (Intel Xeon)."]}}